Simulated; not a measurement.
{"formula": "Ba3La4Te8", "space_group": "C2/m", "property": "electric field gradients and quadrupole couplings", "method": {"name": "r²SCAN+rVV10", "program": "dft", "known_error": "In our tests on 74 crystals, 83 quadrupole couplings of various elements lay typically 10% from the measured ones, and within 25% four times in five, though small ones can be far off."}, "notes": ["The gradients are for atoms at rest. Vzz is the tensor's principal value of largest size. A coupling is the size of eQVzz/h, for the isotope's tabulated quadrupole moment Q (Stone, IAEA, INDC(NDS)-0833, 2021). A site's number counts its element's sites in the structure's order.", "Spin–orbit coupling is left out, which can move the gradients at and beside Te. In our tests it moved some heavy elements' by next to nothing, and Bi's in Bi₂Se₃ by over half."], "caution": "Some of these results are doubtful; see the notes after them.", "structure": {"cell": {"a": 13.325, "b": 13.363, "c": 9.349, "beta": 134.24}, "sites": [["Ba", "2a", 0, 0, 0], ["Ba", "4e", 0.25, 0.25, 0], ["La", "2b", 0, 0.5, 0], ["La", "2d", 0, 0.5, 0.5], ["La", "4f", 0.25, 0.25, 0.5], ["Te", "4g", 0, 0.2566, 0], ["Te", "4h", 0, 0.255, 0.5], ["Te", "4i", 0.2594, 0, 0.514], ["Te", "4i", 0.2678, 0, 0.018]], "relaxed_in": "r²SCAN+rVV10", "starting_structure": "a calculated one from the Alexandria database"}, "values": {"sites": {"Ba1": {"Vzz_1e21_V_per_m2": -1.3, "asymmetry": 0.11, "isotope": "137Ba", "quadrupole_coupling_size_MHz": 7.41, "highest_NQR_line_MHz": 3.71}, "Ba2": {"Vzz_1e21_V_per_m2": -1.77, "asymmetry": 0.67, "isotope": "137Ba", "quadrupole_coupling_size_MHz": 10.1, "highest_NQR_line_MHz": 5.41}, "La1": {"Vzz_1e21_V_per_m2": -2.59, "asymmetry": 0.35, "Vzz_axis": "towards a neighbouring Te", "isotope": "139La", "quadrupole_coupling_size_MHz": 12.9, "highest_NQR_line_MHz": 2.73}, "La2": {"Vzz_1e21_V_per_m2": -3.09, "asymmetry": 0.81, "Vzz_axis": "towards a neighbouring Te", "isotope": "139La", "quadrupole_coupling_size_MHz": 15.4, "highest_NQR_line_MHz": 3.06}, "La3": {"Vzz_1e21_V_per_m2": -1.23, "asymmetry": 0.78, "Vzz_axis": "at 24° to its shortest bond (to Te)", "isotope": "139La", "quadrupole_coupling_size_MHz": 6.12, "highest_NQR_line_MHz": 1.23}, "Te1": {"Vzz_1e21_V_per_m2": -8.84, "asymmetry": 0.98}, "Te2": {"Vzz_1e21_V_per_m2": 8.85, "asymmetry": 0.65}, "Te3": {"Vzz_1e21_V_per_m2": 6.01, "asymmetry": 0.37}, "Te4": {"Vzz_1e21_V_per_m2": -3.82, "asymmetry": 0.99}}}, "ground_state": {"method": "r²SCAN+rVV10", "program": "dft", "energy_above_hull_meV_per_atom": 79, "magnetic_order": "none"}, "notes_on_the_results": {"notes": ["At La3, a coarser mesh of k-points changes the gradient by 8%.", "At Ba1, Ba2, Te1, Te2, Te3 and Te4, a coarser mesh of k-points may change the gradient by up to a quarter, or by 0.04 × 10²¹ V/m² where it is small.", "Where the asymmetry is near 1, Vzz's sign and axis say little."]}, "run_times": {"this_property": ["r²SCAN+rVV10 single point with electric field gradients, 2 runs (15 atoms): 19 s (144 k-points) and 77 s (7×7×7 k-mesh) on 16 vCPUs."]}}